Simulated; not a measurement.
{"series": "MoBr* → Mo* + Br* on tetragonal MoSi₂(112)", "what_changes": "the layer that covers the face", "about": "These values are gathered from the members' own records, and the series may have further members that aren't given here. A pair of members is compared in the methods that have both. The methods disagree on it if two put it in opposite orders, each by more than any stated margin, and it's otherwise too close to tell if one is within that margin. Signs are counted likewise. A percentage is null where the mean size is within the margin. Agreement between methods doesn't show that they're right.", "quantities": [{"quantity": "the top above the reactants, in eV", "methods_and_checks": ["Plane-wave PAW DFT. rev-vdW-DF2 made the structures and vibrations, from starts that learned potentials proposed, and r²SCAN+rVV10, optB88-vdW and RPBE are single points on those structures. optB88-vdW is close kin to rev-vdW-DF2, so their agreement shows little. RPBE has no dispersion, so it binds large fragments too weakly, to the slab and to each other. A star marks what is adsorbed. Energies are electronic, with no zero-point energy unless they say so. PET-MAD ran with D3 dispersion. A covered cell keeps its whole layer, and no barrier to getting through that is counted. Against 15 barriers of small molecules on Ru, Rh, Ir and NiAl, derived from measurements (three are those of functionals that match molecular beams, one of them RPBE), the mean absolute error was 0.41 eV (46% of the mean size) in rev-vdW-DF2, 0.50 (55%) in r²SCAN+rVV10, 0.35 (39%) in optB88-vdW and 0.16 (18%) in RPBE. On average rev-vdW-DF2 put the 7 from the gas 0.56 eV (77%) too low, the 5 splittings on the surface 0.29 eV (31%) too low and the 3 recombinations 0.28 eV (22%) too high. In rev-vdW-DF2, 29 differences between them of over 0.2 eV (0.87 on average) were 58% off, and 86% had the right sign. So rev-vdW-DF2 missed our pass mark (0.2 eV and 25%, with differences under 50% off and 85% right in sign). RPBE met it. Trends between faces are barely tested. No measured case had a halogen, a precursor or a large ligand, or was on Mo or a silicide. That check is of clean faces. Among spectators only two values were checked, water's binding among O on Ru and CO's barrier to burning among O on Rh (with 0.44 of a layer, against the measured 0.5), and the mean absolute error was 0.18 eV (20% of the mean size) in rev-vdW-DF2, 0.33 (37%) in r²SCAN+rVV10, 0.18 (21%) in optB88-vdW and 0.27 (30%) in RPBE. These are too few for a pass."], "members": [{"member": "none", "rev-vdW-DF2": 0.91, "r²SCAN+rVV10": 1.0, "optB88-vdW": 0.92, "RPBE": 0.97}, {"member": "Si*, 9 in the cell, or 7.3 a nm²", "note": "On the lowest proposed path DFT couldn't converge this step's saddle, so the barrier is only an estimate, which may be too high or too low. Its own record lists doubts.", "rev-vdW-DF2": 0.33, "r²SCAN+rVV10": 0.3, "optB88-vdW": 0.39, "RPBE": 0.43}, {"member": "O*, 15 in the cell, or 12.1 a nm²", "note": "Its own record lists doubts. ", "rev-vdW-DF2": 0.22, "r²SCAN+rVV10": 0.29, "optB88-vdW": 0.2, "RPBE": 0.2}], "agreement": {"margin": 0.05, "all methods but RPBE": {"on_each_member's_sign": {"agree": 3, "disagree": 0}, "on_each_pair's_order": {"agree": 2, "disagree": 0, "too_close_to_tell": 1}}, "all methods": {"on_each_member's_sign": {"agree": 3, "disagree": 0}, "on_each_pair's_order": {"agree": 2, "disagree": 0, "too_close_to_tell": 1}}, "r²SCAN+rVV10 against rev-vdW-DF2": {"on_each_member's_sign": {"agree": 3, "disagree": 0}, "on_each_pair's_order": {"agree": 2, "disagree": 0, "too_close_to_tell": 1}, "mean_difference": 0.0433, "mean_absolute_difference_as_percent_of_the_mean_size": 13.0, "mean_absolute_difference_in_changes_between_members_as_percent_of_their_mean_size": 17.4}, "optB88-vdW against rev-vdW-DF2": {"on_each_member's_sign": {"agree": 3, "disagree": 0}, "on_each_pair's_order": {"agree": 3, "disagree": 0}, "mean_difference": 0.0167, "mean_absolute_difference_as_percent_of_the_mean_size": 6.2, "mean_absolute_difference_in_changes_between_members_as_percent_of_their_mean_size": 11.6}, "RPBE against rev-vdW-DF2": {"on_each_member's_sign": {"agree": 3, "disagree": 0}, "on_each_pair's_order": {"agree": 3, "disagree": 0}, "mean_difference": 0.0467, "mean_absolute_difference_as_percent_of_the_mean_size": 12.3, "mean_absolute_difference_in_changes_between_members_as_percent_of_their_mean_size": 17.4}}}]}